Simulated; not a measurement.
{"formula": "PdCu5Au6", "space_group": "Immm", "property": "Bader charges", "method": {"name": "r²SCAN, with Bader's analysis of the density", "program": "our DFT code", "known_error": "In our tests on over 100 crystals, our DFT code's and VASP's mean charges of an element differed by 0.01 e in the median, and by about 0.3 e at most, in perchlorates, where our DFT code's match a calculation with all the electrons."}, "notes": ["A Bader charge is not an oxidation state: in a salt it's usually smaller, and in an alloy it also counts how the atoms share the space.", "Our own script averages the atoms' charges, and gives any maximum of the density on a bond between two like atoms of a non-metal or metalloid to those atoms.", "Electrons between the atoms, as in an electride, count as an atom's unless the density has a maximum there.", "The values leave out spin–orbit coupling."], "values": {"mean_charges_e": {"Pd": -0.05, "Cu": 0.37, "Au": -0.3}, "mean_basin_volumes_Å3": {"Pd": 15.3, "Cu": 11.0, "Au": 17.9}}, "structure": {"cell": {"a": 4.056, "b": 7.277, "c": 12.054}, "sites": [["Pd", "2a", 0, 0, 0], ["Cu", "2d", 0.5, 0, 0.5], ["Cu", "4i", 0, 0, 0.3273], ["Cu", "4j", 0.5, 0, 0.1602], ["Au", "4h", 0, 0.2343, 0.5], ["Au", "8l", 0, 0.2601, 0.1689]], "relaxed_in": "r²SCAN", "starting_structure": "a calculated one from the Alexandria database"}, "ground_state": {"method": "r²SCAN", "program": "our DFT code", "energy_above_hull_meV_per_atom": 6, "magnetic_order": "none"}, "run_times": {"this_property": ["Our DFT code, r²SCAN single point with Bader charges (12 atoms, 540 k-points): 18 s on 16 vCPUs (AMD EPYC)."]}}